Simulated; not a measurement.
{"molecule": "Zr(OMe)3(OSiMe3)", "what": "The cross section and rate for the ionisation of trimethoxo(trimethylsiloxo)zirconium by electrons, with its polarisability, in the gas", "formula": "C6H18O4SiZr", "ligands": {"OMe": "methoxo", "OSiMe3": "trimethylsiloxo"}, "about": "Each species is calculated as one molecule in vacuum, in its lowest form found. Molecules are chosen to fill series, and some have never been made.", "series": ["The ions of M(OMe)3(OSiMe3), in the gas", "The ions of Zr(OMe)3X, in the gas"], "method": {"structure": "The lowest form found of the neutral, a singlet, from starts that the learned potential OrbMol-v2 proposed. It was relaxed in ωB97X-D3(BJ), in PySCF.", "cross_section": "The binary-encounter-Bethe (BEB) model of Kim and Rudd (Phys. Rev. A 50, 3954), a formula with no fitted constant, on the binding and kinetic energies of Hartree–Fock orbitals from PySCF 2.15.1. Those are in def2-TZVP. The level with the largest share (90%) of the orbital that ωB97X-D3(BJ)'s ion lacks is moved to ωB97M-V's vertical ionisation energy, as is any that lies above that, and the others keep Hartree–Fock's energies, which are often too deep. The rates depend strongly on those levels, so they're rougher than the peak. It's the total over all the ions that a collision gives, but leaves out excitation followed by autoionisation. Orbitals of like energies are listed together. Atoms beyond Ne have that basis uncontracted, and SBKJC core potentials, after Huo and Kim (Chem. Phys. Lett. 319, 576). Ionisation from those cores is left out.", "on_G₀W₀'s_levels": "The same sum, on ωB97X-D3(BJ)'s orbitals in that basis, with their binding energies from PySCF's G₀W₀ (density-fitted, by analytic continuation), and with no level moved. Each estimates a band of the photoelectron spectrum, without spin–orbit coupling, though beyond about 20 eV a real band often breaks up into satellites. Levels that DFT puts deeper than 40 eV only keep DFT's energies, and are marked so. A level's make-up is Löwdin's, in the free atoms' orbitals.", "dipole_and_polarisability": "ωB97M-V without its VV10 term, in PySCF, with all electrons in x2c-TZVPPall and diffuse functions. The polarisability is the electronic part alone, from the dipole in small static fields."}, "checks_against_measurements": ["On 1 measured peak cross section of a transition metal's compound, BEB on Hartree–Fock's levels is off by 0.30 Å² (2.0%), but that is too few to judge. BEB on G₀W₀'s levels is off by 9.7%.", "The rates, and the cross sections away from the peak, aren't checked.", "On 23 measured first photoelectron bands of transition metals' compounds (mostly closed shells), G₀W₀ is off by a mean of 0.25 eV (2.6%) and at most 0.7 eV, which passes the limit of 5% that was set beforehand. Their deeper levels aren't checked.", "On 16 measured polarisabilities (of hydrides, halides, three metallocenes and OsO4), ωB97M-V is off by a mean of 0.31 Å³ (3.6%), which passes the limit of 6% that was set beforehand, as do its trends. It had no case like this one, so this counts as unchecked."], "vertical_ionisation_energy_eV": {"ωB97M-V": 9.69, "PBE0-D3(BJ)": 9.0, "r²SCAN-D4": 8.48, "B2GP-PLYP-D3(BJ)": 9.62}, "Hartree–Fock_orbitals_[binding_eV,kinetic_eV,electrons]": [[11.1, 36.8, 4, "moved to the ionisation energy"], [11.5, 54.1, 2], [11.8, 50.1, 6], [12.3, 46.4, 4], [13.6, 43.1, 4], [14.1, 26.6, 2], [14.1, 36.1, 2], [14.6, 28.1, 4], [15.2, 26.5, 6], [16.5, 33.9, 2], [16.5, 39.3, 10], [16.9, 44.7, 6], [17.9, 41.8, 2], [24.4, 43.9, 6], [24.8, 33.0, 4], [25.9, 29.9, 2], [33.9, 72.6, 2], [35.1, 70.1, 6], [42.3, 42.1, 6], [69.0, 27.7, 2], [305.6, 436.0, 12], [558.5, 794.4, 8]], "BEB_cross_section_Å²": {"10 eV": 0.0778, "12 eV": 0.686, "15 eV": 2.89, "20 eV": 9.06, "30 eV": 18.7, "50 eV": 27.2, "70 eV": 29.5, "100 eV": 29.3, "200 eV": 23.9, "500 eV": 14.3, "1000 eV": 8.73}, "its_peak": {"eV": 81, "Å²": 29.7}, "BEB_rate_coefficient_for_Maxwellian_electrons_m³_per_s": {"kT = 2 eV": {"value": 4.9e-16, "with_the_methods'_highest_and_lowest_ionisation_energies": [4.9e-16, 8.2e-16]}, "kT = 3 eV": {"value": 4.4e-15, "with_the_methods'_highest_and_lowest_ionisation_energies": [4.4e-15, 5.9e-15]}, "kT = 5 eV": {"value": 3.2e-14, "with_the_methods'_highest_and_lowest_ionisation_energies": [3.2e-14, 3.7e-14]}, "kT = 10 eV": {"value": 1.8e-13, "with_the_methods'_highest_and_lowest_ionisation_energies": [1.8e-13, 2e-13]}}, "on_G₀W₀'s_levels": {"G₀W₀_levels_[binding_eV,kinetic_eV,electrons,make-up]": [[10.0, 49.4, 4, "52% O 2p, 32% C 2p"], [10.0, 57.9, 2, "76% O 2p"], [10.4, 45.9, 4, "47% O 2p, 29% C 2p"], [10.6, 52.5, 2, "69% O 2p"], [11.0, 46.9, 4, "52% O 2p"], [12.1, 44.3, 4, "53% O 2p, 21% C 2p"], [12.8, 40.7, 2, "40% C 2p, 31% O 2p"], [13.4, 27.3, 2, "58% C 2p, 40% H 1s"], [13.7, 27.5, 4, "56% C 2p, 34% H 1s"], [14.3, 25.6, 6, "55% C 2p, 29% H 1s"], [15.2, 32.4, 2, "50% C 2p, 25% H 1s"], [15.2, 37.2, 10, "43% C 2p, 29% O 2p"], [15.3, 47.2, 6, "46% O 2p, 29% C 2p"], [15.9, 38.6, 2, "39% O 2p, 26% C 2p"], [21.7, 45.9, 6, "35% C 2s, 31% H 1s"], [21.8, 33.8, 4, "52% C 2s, 37% H 1s"], [22.7, 30.8, 2, "49% C 2s, 33% H 1s"], [28.3, 73.4, 2, "73% O 2s"], [29.7, 70.7, 6, "61% O 2s"], [37.1, 41.1, 6, "90% Zr 4p"], [60.6, 27.8, 2, "96% Zr 4s", "DFT's"], [279.6, 435.5, 12, "99% C 1s", "DFT's"], [522.2, 793.8, 8, "100% O 1s", "DFT's"]], "BEB_cross_section_Å²": {"10 eV": 0.00132, "12 eV": 1.17, "15 eV": 4.33, "20 eV": 12.0, "30 eV": 22.8, "50 eV": 31.9, "70 eV": 34.1, "100 eV": 33.5, "200 eV": 27.0, "500 eV": 16.0, "1000 eV": 9.75}, "its_peak": {"eV": 77, "Å²": 34.2}, "BEB_rate_coefficient_for_Maxwellian_electrons_m³_per_s": {"kT = 2 eV": 7.1e-16, "kT = 3 eV": 6.2e-15, "kT = 5 eV": 4.2e-14, "kT = 10 eV": 2.3e-13}, "agreement": "Its first level, at 9.99 eV, is 3% above ωB97M-V's vertical ionisation energy. Its peak is 15% above that on Hartree–Fock's levels, and its rate at kT = 3 eV is 40% above theirs."}, "in_ωB97M-V": {"dipole_moment_D": 0.9, "mean_polarisability_Å³": 23.9}, "atoms_in_ωB97X-D3(BJ)_Å": "Zr 0.000 0.000 0.000; C -0.975 2.725 -1.634; O -0.567 1.588 -0.937; H -1.773 2.477 -2.356; H -0.130 3.166 -2.193; H -1.364 3.490 -0.939; C 3.250 -0.509 -0.477; O 1.886 -0.296 -0.273; H 3.426 -1.488 -0.957; H 3.676 0.276 -1.128; H 3.795 -0.493 0.483; C -1.710 -2.635 -1.085; O -1.004 -1.527 -0.617; H -1.021 -3.396 -1.491; H -2.293 -3.098 -0.269; H -2.412 -2.343 -1.887; C -1.256 2.122 3.847; Si -0.635 0.391 3.510; C -1.932 -0.861 4.005; C 0.945 0.083 4.461; O -0.330 0.237 1.906; H -0.506 2.873 3.549; H -1.475 2.267 4.917; H -2.179 2.324 3.281; H -2.867 -0.700 3.443; H -1.586 -1.886 3.799; H -2.166 -0.791 5.080; H 0.782 0.179 5.547; H 1.330 -0.931 4.264; H 1.725 0.803 4.170", "run_times": ["ωB97X-D3(BJ) relaxations of a neutral species, with its vibrations, and its single points in four functionals and with spin–orbit coupling, and its ions at that structure, its Hartree–Fock orbitals and its dipole in small fields, in PySCF (30 atoms): 2,994 s on 16 vCPUs (AMD EPYC).", "ωB97X-D3(BJ) single points of a neutral and its cation, with the neutral's Hartree–Fock orbitals and G0W0 levels, in PySCF (30 atoms): 532 s on 16 vCPUs (AMD EPYC)."]}